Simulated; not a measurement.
{"formula": "BeIn2Cl4", "space_group": "I-42m", "property": "refractive index and optical absorption", "method": {"name": "r²SCAN+rVV10 by independent particles, moved to HSE06's gap, without excitons, local fields, phonons or spin–orbit coupling", "program": "dft", "known_error": "In our tests on 54 crystals with direct gaps over 1.2 eV, it missed the refractive index measured below the gap by 3% on average, while Abbe numbers were about a quarter too high, and absorption near the edge was often only half the measured."}, "notes": ["The onsets share the error of HSE06's gap. In our tests on 31 oxides and halides of Zn, Cd, Ga, In, Ge, Sn or Sb, HSE06's gap was nearly always narrower than the measured one, by 0.55 eV on average.", "Coordinates of k are in the reciprocal axes of the conventional cell."], "caution": "Some of these results are doubtful; see the notes after them.", "structure": {"cell": {"a": 7.667, "c": 5.585}, "sites": [["Be", "2a", 0, 0, 0], ["In", "4d", 0, 0.5, 0.25], ["Cl", "8i", 0.15, 0.15, 0.2177]], "relaxed_in": "r²SCAN+rVV10", "starting_structure": "a calculated one from the Alexandria database"}, "values": {"refractive_index_at_long_wavelengths": 2.97, "electronic_permittivity": 10.2, "refractive_index_at_589_nm": 2.13, "refractive_index_at_589_nm_by_polarisation": {"across c": 2.24, "along c": 1.91}, "birefringence_at_long_wavelengths": 2.435, "birefringence_at_589_nm": 0.333, "abbe_number": null, "onset_of_direct_absorption_at_1_per_μm_eV": 0.58, "onset_above_band_gap_eV": 0.0, "onset_of_direct_absorption_at_10_per_μm_eV": 1.18, "direct_absorption_at_589_nm_per_μm": 19, "efficiency_of_an_ideal_solar_cell_0.5_μm_thick_by_direct_absorption_percent": 18.1}, "ground_state": {"method": "r²SCAN+rVV10", "program": "dft", "energy_above_hull_meV_per_atom": 0, "magnetic_order": "none"}, "notes_on_the_results": {"notes": ["Every transition is moved up by 0.22 eV, which makes the least direct gap 0.58 eV, as in HSE06. That is also its band gap.", "The transition across r²SCAN+rVV10's least direct gap, at the zone-boundary point k = (1, 0, 0), is allowed: its Kane energy 2|p|²/m is 6.43 eV, as a mean over polarisations (0.00 across c and 19 along c).", "Some polarisation reaches 1 per μm at 0.58 eV, and at 1.96 eV all of them do, a spread of 1.38 eV. By axis, it is first reached at 1.96 eV across c and 0.58 eV along c.", "Up to 8 eV, the mean ε₂, smoothed by 0.1 eV, has peaks of 7.6 at 0.8 eV, 4.7 at 4.8 eV and 5.4 at 6.4 eV.", "Light of 589 nm lies above the direct gap, so the index there is the real part of a complex one, which we haven't tested and which can change fast with the wavelength. The mean index doesn't rise from 656 nm to 486, where it is 2.24 and 2.01, so it has no Abbe number.", "The mean indices, the absorption, its onsets and the efficiency are from n and k averaged over the three principal polarisations, whose permittivities are the eigenvalues of the complex tensor. The electronic permittivity is the mean of those eigenvalues in the static limit, and so needn't be the mean index squared. At 589 nm the three polarisations have indices of 1.91, 2.24 and 2.24, and coefficients 4πk/λ of 56, 1.1 and 1.1 per μm. Where the polarisations differ much, a real film or powder can be far from their mean, depending on its grains' size and orientation. Strong transitions at lower photon energies push at least one polarisation's ε₁ near or below zero there. Local fields and those transitions' lifetimes would move and weaken that resonance, so the values at this wavelength are only rough.", "Sunlight (AM1.5G) offers 63.3 mA/cm² above the band gap of 0.58 eV, of which a film 500 nm thick on a mirror, with no reflection at its front, absorbs 63.0. With only the radiative loss of a perfect absorber with that gap, a film's efficiency would be 18.1%.", "Where absorption is strong near so narrow a direct gap, a small error in that gap changes the index greatly, even at long wavelengths. So the index, the permittivity and any birefringence may be far off.", "The remaining notes are on the crystal's structure and ground state.", "The crystal's relaxation began in space group Fmm2 with 7 atoms in the primitive cell, and ended within 0.03 Å of the higher symmetry of space group I-42m.", "In r²SCAN+rVV10, a gap as narrow as this crystal's is often half the real one, or less."]}, "run_times": {"this_property": ["HSE06 single point with band energies (7 atoms, 5×5×5 k-mesh, bands at 2 k-points): 24 s on 16 vCPUs (Intel Xeon).", "r²SCAN+rVV10 single point with independent-particle optics (7 atoms, 256 k-points, 128-point k-mesh for the optics, 59 bands, k·p interpolation between the k-points): 52 s on 4 vCPUs (Intel Xeon).", "r²SCAN+rVV10 single point with independent-particle optics (7 atoms, 256 k-points, 1 k-point for the optics, 10 empty bands): 41 s on 4 vCPUs (Intel Xeon).", "Together these used 13 vCPU-minutes."]}}